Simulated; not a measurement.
{"formula": "K2CeSb2S6", "space_group": "C2/m", "property": "Mössbauer parameters", "of": {"nucleus": "121Sb"}, "method": {"name": "r²SCAN+rVV10", "program": "dft", "known_error": "In our tests its isomer shifts missed 16 measured ones by 0.5 mm/s on average, and its quadrupole couplings missed 83 measured ones of various elements, three of them Sb's, by 10% in the median."}, "notes": ["The parameters are for atoms at rest. Velocities are for the γ ray of 37.13 keV. The coupling is eQVzz, for the ground level's tabulated quadrupole moment Q of −543 mb (Stone, IAEA, INDC(NDS)-0833, 2021).", "The isomer shift is against InSb, from the density at the nucleus by a straight line that is fitted to the measured shifts of 16 sites. In our tests that line put InSb itself at +0.47 mm/s, and not at zero. How well it ranks similar crystals hasn't been tested.", "Spin–orbit coupling is left out, which can move the gradients at and beside Ce and Sb. In our tests it moved some heavy elements' by next to nothing, and Bi's in Bi₂Se₃ by over half.", "The remaining notes are on the crystal's structure and ground state.", "r²SCAN leaves the 4f electron of trivalent Ce at the Fermi level, which can make an insulator a metal. A partly filled 4f shell has several states in r²SCAN, and a calculation can end in one that is up to 0.1 eV per atom above the lowest.", "Without spin–orbit coupling, a narrow gap in r²SCAN+rVV10 of a compound of Sb, Te, Hg or Tl can be too wide as well as too narrow."], "caution": "The crystal's structure or ground state is in some doubt; see the notes after the results.", "values": {"sites": {"Sb": {"isomer_shift_mm_per_s": -8.56, "quadrupole_coupling_mm_per_s": -1.05, "Vzz_1e21_V_per_m2": 2.4, "asymmetry": 0.7, "Vzz_axis": "towards a neighbouring S"}}}, "structure": {"cell": {"a": 6.944, "b": 12.079, "c": 7.748, "beta": 107.91}, "sites": [["K", "4g", 0, 0.168, 0], ["Ce", "2c", 0, 0, 0.5], ["Sb", "4h", 0, 0.3313, 0.5], ["S", "4i", 0.2592, 0, 0.2999], ["S", "8j", 0.2324, 0.168, 0.6993]], "relaxed_in": "r²SCAN+rVV10", "starting_structure": "a calculated one from the Alexandria database"}, "ground_state": {"method": "r²SCAN+rVV10", "program": "dft", "energy_above_hull_meV_per_atom": 59, "magnetic_order": "none"}, "notes_on_the_results": {"notes": ["By Löwdin's projections, Sb's valence shell holds 1.92 s and 2.23 p electrons, of which the p orbital along the axis of Vzz holds 0.73 electrons, and the two across it 0.75 each on average. These counts move charge from anions to cations, so they compare only between sites with like neighbours, and to about 0.03 electron. In our tests an imbalance of under 0.2 electron followed the gradient poorly. In a few test crystals an s electron was worth about −19 mm/s of shift, and a p electron +1.", "The remaining notes are on the crystal's structure and ground state.", "Its Ce comes out tetravalent, with no moment, which is doubtful in a compound without N, O, F or Cl: in our tests Ce was trivalent in all 30 such compounds that had a gap and a measured structure, though most of their formulas ask for that. So the real crystal, if it exists, may have moments on Ce, and then a narrower gap or none, whatever the method's usual error."]}, "run_times": {"this_property": ["r²SCAN+rVV10 single point with electric field gradients (11 atoms, 135 k-points): 16 s on 16 vCPUs (Intel Xeon).", "r²SCAN+rVV10 single point (11 atoms, 135 k-points): 33 s on 16 vCPUs (Intel Xeon).", "Together these used 13 vCPU-minutes."]}}